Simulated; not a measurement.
{"formula": "Sc4RhPdCu2", "space_group": "R-3m", "property": "electric field gradients and quadrupole couplings", "method": {"name": "r²SCAN", "program": "dft", "known_error": "In our tests on 74 crystals, 83 quadrupole couplings of various elements lay typically 10% from the measured ones, and within 25% four times in five, though small ones can be far off."}, "notes": ["The gradients are for atoms at rest. Vzz is the tensor's principal value of largest size. A coupling is the size of eQVzz/h, for the isotope's tabulated quadrupole moment Q (Stone, IAEA, INDC(NDS)-0833, 2021). A site's number counts its element's sites in the structure's order."], "caution": "Some of these results are doubtful; see the notes after them.", "structure": {"cell": {"a": 4.594, "c": 22.513}, "sites": [["Sc", "6c", 0, 0, 0.1232], ["Sc", "6c", 0, 0, 0.3734], ["Rh", "3a", 0, 0, 0], ["Pd", "3b", 0, 0, 0.5], ["Cu", "6c", 0, 0, 0.2509]], "relaxed_in": "r²SCAN", "starting_structure": "a calculated one from the Alexandria database"}, "values": {"sites": {"Sc1": {"Vzz_1e21_V_per_m2": -0.6, "asymmetry": 0.0, "isotope": "45Sc", "quadrupole_coupling_size_MHz": 3.2, "highest_NQR_line_MHz": 0.685}, "Sc2": {"Vzz_1e21_V_per_m2": 0.6, "asymmetry": 0.0, "isotope": "45Sc", "quadrupole_coupling_size_MHz": 3.17, "highest_NQR_line_MHz": 0.68}, "Rh": {"Vzz_1e21_V_per_m2": 0.86, "asymmetry": 0.0}, "Pd": {"Vzz_1e21_V_per_m2": null}, "Cu": {"Vzz_1e21_V_per_m2": -0.12, "asymmetry": 0.0, "Vzz_axis": "along c (towards a neighbouring Sc)", "isotope": "63Cu", "quadrupole_coupling_size_MHz": 0.641, "highest_NQR_line_MHz": 0.32}}}, "ground_state": {"method": "r²SCAN", "program": "dft", "energy_above_hull_meV_per_atom": 8, "magnetic_order": "none"}, "notes_on_the_results": {"notes": ["In 10²¹ V/m², Vzz comes out as −0.15 (asymmetry 0.00) at Pd. That isn't given as a value, since it changes much with the k-points.", "By Löwdin's projections, Cu's d orbitals hold 9.70 electrons, and dxy + dx²−y² − (dxz + dyz)/2 − dz² is 0.00, with z along the axis of Vzz. These counts move charge from anions to cations, so they compare only between sites with like neighbours, and to about 0.03 electron. A positive imbalance makes Vzz more positive, but uneven p orbitals, which aren't counted, often outweigh it.", "At Sc1, Sc2 and Rh, a coarser mesh of k-points may change the gradient by up to a quarter, or by 0.04 × 10²¹ V/m² where it is small."]}, "run_times": {"this_property": ["r²SCAN single point with electric field gradients (8 atoms, 2,916 k-points): 15 s on 16 vCPUs (AMD EPYC).", "r²SCAN single point with electric field gradients (8 atoms, 1,372 k-points): 16 s on 4 vCPUs (AMD EPYC).", "r²SCAN single point (8 atoms, 864 k-points): 30 s on 4 vCPUs (AMD EPYC).", "Together these used 7.1 vCPU-minutes."]}}